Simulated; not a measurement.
{"formula": "CuP2Se", "space_group": "Pbca", "property": "self-trapping of a carrier as a small polaron", "of": {"carrier": "hole"}, "method": {"name": "r²SCAN+rVV10 supercell at one k-point, searched from several distortions in PBEsol, with the carrier's self-interaction avoided by taking its energy from an orbital of the distorted, neutral cell and its forces from a run with a twentieth of it", "program": "VASP 6.6.1, with our DFT code for the permittivities", "known_error": "In 34 cases in oxides and halides, of which only three were free holes, it agreed with measurement on whether a carrier traps itself."}, "notes": ["A starting distortion around a single atom was calculated for Cu, Se and P.", "The remaining notes are on the crystal's structure and ground state.", "r²SCAN+rVV10 puts Cu's and Ag's filled d levels too high, so such a compound's gap is typically 0.6 to 1.1 eV too narrow, and can close."], "values": {"trapping_energy_eV": 0.0}, "structure": {"cell": {"a": 5.596, "b": 6.492, "c": 16.638}, "sites": [["Cu", "8c", 0.1613, 0.0742, 0.1205], ["P", "8c", 0.1975, 0.7161, 0.4072], ["P", "8c", 0.1959, 0.52, 0.996], ["Se", "8c", 0.0095, 0.7447, 0.6807]], "relaxed_in": "r²SCAN+rVV10", "starting_structure": "a calculated one from the Materials Cloud three-dimensional crystals database, as copied in the data set Massive Atomic Diversity"}, "ground_state": {"method": "r²SCAN+rVV10", "program": "our DFT code", "energy_above_hull_meV_per_atom": 0, "magnetic_order": "none"}, "notes_on_the_results": {"notes": ["The supercell has 128 atoms, and its images lie 12.9 Å apart. In that cell, at one mean-value k-point, away from Γ, VASP relaxed eight starting distortions with PBEsol, in which none bound the hole, and then the likeliest of them with r²SCAN+rVV10. In r²SCAN+rVV10, at that k-point, the undistorted cell's highest filled orbital is 50% on Cu, 31% on Se and 19% on P, counting only what lies within spheres about the atoms.", "No self-trapped hole was found. From the likeliest starting structure it spread too far to count as localised in both functionals, even when the forces that it exerts on the atoms were artificially increased. So the trapping energy is given as 0. A large polaron, wider than the cell, isn't ruled out."]}, "run_times": {"this_property": ["Our DFT code, r²SCAN single point (32 atoms, 18 k-points): 38 s on 4 vCPUs (Intel Xeon).", "Our DFT code, r²SCAN single point (32 atoms, 72 k-points): 14 s on 16 vCPUs (AMD EPYC).", "Our DFT code, r²SCAN single point with band energies, 3 runs (32 atoms, 40 k-points): from 19 s (bands at 23 k-points) to 37 s (bands at 79 k-points) on 16 vCPUs (AMD EPYC), summing to 80 s.", "Our DFT code, r²SCAN DFPT Γ-point phonons, permittivity and Born charges with their ground state (32 atoms, 40 k-points, further k-points of its own for the field's response): 4.0 min on 16 vCPUs (AMD EPYC)."]}}